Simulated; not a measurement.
{"material": "Fm-3m GdSb(100) on Pnma Co₂Si(101)", "family": "joints between two conductors", "design": {"substrate": "Co2Si", "film": "GdSb", "fit": 1}, "method": "One abrupt interface between two stoichiometric slabs in vacuum, at 0 K, with the film strained to the substrate. Indices are on the axes of each space group's standard setting. Each crystal was relaxed beforehand in r²SCAN+rVV10 in VASP. The learned potential PET-MAD ranked its faces and endings, and with D3 chose the arrangement, and but for magnetic metals and some other magnets set the film's thinning and inner displacements and each slab's far face, which DFT holds as they are. r²SCAN+rVV10 in our DFT code (PAW, 480 eV, dipole correction) relaxed up to 6 Å on each side of the interface, and the same atoms of each slab alone, for up to three pairs of endings. The values are those of the pair with the highest work of separation less the cost of its two cuts, which is the potential's less what the bare slabs gain in DFT.", "check_against_measurements": {"summary": "The works were compared with published values for 30 pairs. The 6 pairs of solid elements, whose values rest on estimated surface energies, were 0.27 J/m² off (root mean square), but the 24 of a metal on a carbide, nitride or boride, mostly measured as liquid drops and then raised by 28% (the median by which the solid metals' calculated surface energies exceed their liquids' measured surface tensions), were 1.3 J/m² too high on average, and their differences hardly beat predicting none (1.15 against 1.26 J/m²). The work functions of 41 faces, nearly all of elements, were 0.31 eV off, and 0.11 eV too low on average. Works between other compounds, and the distance, are unchecked. About a fifth of the library was added after this comparison: most of its magnets, ordered alloys and semimetals, every crystal of over 24 atoms, and those with Pr, Nd or a noble gas.", "properties": {"work of separation": {"bar": "missed, with an error in a change of 1.18 J/m², against a bar of 0.45 and 1.44 for predicting no change", "least_change_taken_as_resolved": "1.45 J/m²"}, "contact potential": {"bar": "missed, with an error in a change of 0.41 eV, against a bar of 0.30 and 0.82 for predicting no change", "least_change_taken_as_resolved": "0.45 eV"}}}, "known_limit": "Where our DFT code holds a lanthanide's 4f shell in the core, it uses pslibrary's PAW files with an added f projector. That projector was set by agreement with VASP, so a repeat in VASP isn't wholly independent.", "warnings": ["Co₂Si is taken to have no magnetic order, and so has no spin here, whether or not r²SCAN would give it a moment.", "The 4f electrons of Gd are held in the core, as for a trivalent atom, by pslibrary's PAW files with an added f projector that was set by agreement with VASP.", "Nothing tests how far the two crystals would react in time, or whether this interface could be grown. Other faces, endings or oxygen contents can give very different values."], "caution": "Some of these results are doubtful; see the notes after them.", "substrate": {"formula": "Co2Si", "space_group": "Pnma", "lattice_lengths_A": [4.798, 3.659, 6.982], "face": "(101)", "cells_in_the_ending": 1, "outer_planes_before_relaxing": "Si, Co at 0.3 Å, Co₂Si at 0.7 Å, Co at 1.2 Å", "on_the_relaxed_bare_face": "each element's outermost atom lies at a depth of 0.0 Å for Si and 0.3 Å for Co", "bare_work_function_eV": 4.91}, "film": {"formula": "GdSb", "space_group": "Fm-3m", "lattice_lengths_A": [6.228, 6.228, 6.228], "face": "(100)", "cells_in_the_ending": 1, "outer_planes_before_relaxing": "GdSb, GdSb at 3.1 Å", "on_the_relaxed_bare_face": "each element's outermost atom lies at a depth of 0.0 Å for Sb and 0.2 Å for Gd", "note": "The lattice lengths are the unstrained crystal's, and the bare levels the strained film's.", "bare_work_function_eV": 4.03}, "fit": "8 cells of GdSb(100) on 5 of Co₂Si(101), with [011] along [10-1], in 155.0 Å² and 244 atoms; the film is strained by +3.9% and −3.8% in the plane and +0.2% along its normal", "values": {"work_of_separation_J_per_m2": 2.38, "shortest_distance_across_A": 2.49, "contact_potential_eV": -0.88}, "standard_errors": {"contact_potential_eV": 0.09}, "definitions": {"work_of_separation_J_per_m2": "The energy to part the interface into two relaxed slabs, with the film still strained.", "shortest_distance_across_A": "The shortest distance between an atom of the substrate and one of the film.", "contact_potential_eV": "The film's work function less the substrate's, on the bare faces that join.", "standard_errors": "Rough allowances for tied endings, a field in a slab, charge in r²SCAN's bands or a semimetal's gap on the k-mesh. They aren't statistical, and leave out the method's own error."}, "search": ["the learned potential PET-MAD, with D3's dispersion, relaxed 30 placings of 3 pairs of endings, and has a work of separation of 2.59 J/m² for this one", "Co₂Si ends, before relaxing and in one cell of its face, in Si, Co at 0.3 Å, Co₂Si at 0.7 Å, Co at 1.2 Å", "GdSb ends, before relaxing and in one cell of its face, in GdSb, GdSb at 3.1 Å", "the potential has no spin, and was given Y in place of Gd"], "other_endings": ["in the same DFT with Co₂Si ending in Co, Co₂Si at 0.5 Å, Co at 0.9 Å, Si at 1.2 Å, which ranks 0.10 J/m² behind: contact potential −0.94 eV and work of separation 2.37 J/m², with a bare work function of 4.97 eV for Co₂Si and Sb–Co nearest across (its joined cell's furthest atom, of Co, moved 0.55 Å)", "in the same DFT with Co₂Si ending in Co₂Si, Co at 0.5 Å, Si at 0.8 Å, Si at 1.6 Å, which ranks 0.41 J/m² behind: contact potential −0.69 eV and work of separation 2.23 J/m², with a bare work function of 4.72 eV for Co₂Si and Sb–Co nearest across (its joined cell's furthest atom, of Gd, moved 0.48 Å)"], "bonding": "shortest distance across 2.49 Å (Sb–Co, the film's atom first); contacts within 1.17 times their covalent radii and 0.7 Å of both atoms' shortest: Sb–Co 9.7 per nm² at 2.49–2.89 Å, Sb–Si 1.9 per nm² at 2.57–2.65 Å, Gd–Si 6.5 per nm² at 2.80–3.12 Å, Gd–Co 9.0 per nm² at 2.82–3.09 Å", "structure": {"cell_A": [[0.0, 8.472, 0.0], [-18.296, 0.0, 0.0], [0.0, 0.0, 35.84]], "symbols": "Si Co Co Co Si Co Co Si Co Co Co Si Si Co Co Co Si Co Co Si Co Co Co Si Si Co Co Co Si Co Co Si Co Co Co Si Si Co Co Co Si Co Co Si Co Co Co Si Si Co Co Co Si Co Co Si Co Co Co Si Si Co Co Co Si Co Co Si Co Co Co Si Si Co Co Co Si Co Co Si Co Co Co Si Si Co Co Co Si Co Co Si Co Co Co Si Si Co Co Co Si Co Co Si Co Co Co Si Si Co Co Co Si Co Co Si Co Co Co Si Si Co Co Co Si Co Co Si Co Co Co Si Si Co Co Co Si Co Co Si Co Co Co Si Si Co Co Co Si Co Co Si Co Co Co Si Si Co Co Co Si Co Co Si Co Co Co Si Si Co Co Co Si Co Co Si Co Co Co Si Gd Sb Gd Sb Gd Sb Gd Sb Gd Sb Gd Sb Gd Sb Gd Sb Gd Sb Gd Sb Gd Sb Gd Sb Gd Sb Gd Sb Gd Sb Gd Sb Gd Sb Gd Sb Gd Sb Gd Sb Gd Sb Gd Sb Gd Sb Gd Sb Gd Sb Gd Sb Gd Sb Gd Sb Gd Sb Gd Sb Gd Sb Gd Sb", "substrate_atoms": 180, "positions_from_the_learned_potential_A": [[-13.72, 2.81, 6.83], [-11.89, 1.15, 7.12], [-13.72, 5.1, 7.44], [-11.89, 6.93, 7.43], [-13.72, 8.23, 7.45], [-11.89, 3.4, 7.93], [-13.72, 1.68, 8.79], [-11.89, 5.39, 9.06], [-13.72, 6.74, 9.24], [-11.89, 0.04, 9.25], [-13.72, 4.1, 9.56], [-11.89, 2.35, 9.94], [-13.72, 0.07, 10.66], [-11.89, 6.81, 10.98], [-13.72, 2.37, 11.29], [-11.89, 4.19, 11.31], [-13.72, 5.51, 11.47], [-11.89, 0.68, 11.82], [-13.74, 7.49, 12.67], [-11.9, 2.65, 13.0], [-13.73, 3.97, 13.17], [-11.92, 5.78, 13.16], [-13.74, 1.37, 13.54], [-11.91, 8.11, 13.83], [-13.74, 5.82, 14.51], [-11.92, 4.01, 14.89], [-13.74, 8.12, 15.26], [-11.9, 1.47, 15.25], [-13.72, 2.7, 15.61], [-11.9, 6.43, 15.6], [-13.64, 4.75, 16.48], [-11.9, 8.36, 16.8], [-13.75, 1.13, 17.26], [-11.73, 3.14, 17.2], [-13.64, 6.99, 17.48], [-11.76, 5.43, 17.53], [-10.06, 2.81, 6.83], [-8.23, 1.15, 7.12], [-10.06, 5.1, 7.44], [-8.23, 6.93, 7.43], [-10.06, 8.23, 7.45], [-8.23, 3.4, 7.93], [-10.06, 1.68, 8.79], [-8.23, 5.39, 9.06], [-10.06, 6.74, 9.24], [-8.23, 0.04, 9.25], [-10.06, 4.1, 9.56], [-8.23, 2.35, 9.94], [-10.06, 0.07, 10.66], [-8.23, 6.81, 10.98], [-10.06, 2.37, 11.29], [-8.23, 4.19, 11.31], [-10.06, 5.51, 11.47], [-8.23, 0.68, 11.82], [-10.06, 7.49, 12.66], [-8.22, 2.65, 13.0], [-10.06, 3.97, 13.18], [-8.21, 5.78, 13.16], [-10.06, 1.38, 13.51], [-8.22, 8.11, 13.84], [-10.06, 5.92, 14.4], [-8.2, 4.01, 14.89], [-10.06, 8.14, 15.19], [-8.22, 1.48, 15.25], [-10.06, 2.72, 15.48], [-8.23, 6.43, 15.6], [-10.06, 4.8, 16.28], [-8.23, 8.36, 16.8], [-10.06, 1.12, 17.17], [-8.4, 3.15, 17.2], [-10.06, 7.04, 17.39], [-8.36, 5.43, 17.53], [-6.4, 2.81, 6.83], [-4.57, 1.15, 7.12], [-6.4, 5.1, 7.44], [-4.57, 6.93, 7.43], [-6.4, 8.23, 7.45], [-4.57, 3.4, 7.93], [-6.4, 1.68, 8.79], [-4.57, 5.39, 9.06], [-6.4, 6.74, 9.24], [-4.57, 0.04, 9.25], [-6.4, 4.1, 9.56], [-4.57, 2.35, 9.94], [-6.4, 0.07, 10.66], [-4.57, 6.81, 10.98], [-6.4, 2.37, 11.29], [-4.57, 4.19, 11.31], [-6.4, 5.51, 11.47], [-4.57, 0.68, 11.82], [-6.39, 7.49, 12.68], [-4.57, 2.65, 13.02], [-6.39, 3.97, 13.17], [-4.57, 5.79, 13.19], [-6.38, 1.37, 13.54], [-4.57, 8.12, 13.86], [-6.38, 5.82, 14.52], [-4.59, 4.01, 14.94], [-6.39, 8.12, 15.26], [-4.56, 1.44, 15.32], [-6.41, 2.7, 15.61], [-4.57, 6.42, 15.7], [-6.49, 4.75, 16.48], [-4.55, 8.32, 16.94], [-6.38, 1.12, 17.26], [-4.66, 3.1, 17.22], [-6.48, 6.99, 17.48], [-4.69, 5.36, 17.61], [-2.74, 2.81, 6.83], [-0.91, 1.15, 7.12], [-2.74, 5.1, 7.44], [-0.91, 6.93, 7.43], [-2.74, 8.23, 7.45], [-0.92, 3.4, 7.93], [-2.74, 1.68, 8.79], [-0.91, 5.39, 9.06], [-2.74, 6.74, 9.24], [-0.91, 0.04, 9.25], [-2.74, 4.1, 9.56], [-0.91, 2.35, 9.94], [-2.74, 0.07, 10.66], [-0.91, 6.81, 10.98], [-2.74, 2.37, 11.29], [-0.91, 4.19, 11.31], [-2.74, 5.51, 11.47], [-0.91, 0.68, 11.82], [-2.74, 7.48, 12.68], [-0.92, 2.65, 13.02], [-2.74, 3.97, 13.19], [-0.92, 5.78, 13.18], [-2.75, 1.37, 13.54], [-0.91, 8.1, 13.85], [-2.75, 5.81, 14.54], [-0.92, 4.03, 14.93], [-2.74, 8.12, 15.27], [-0.92, 1.46, 15.25], [-2.75, 2.72, 15.59], [-0.92, 6.41, 15.64], [-2.82, 4.74, 16.54], [-0.91, 8.33, 16.87], [-2.69, 1.15, 17.29], [-0.92, 3.07, 17.16], [-2.68, 6.99, 17.48], [-0.91, 5.23, 17.49], [-17.38, 2.81, 6.83], [-15.55, 1.15, 7.12], [-17.38, 5.1, 7.44], [-15.55, 6.93, 7.43], [-17.38, 8.23, 7.45], [-15.55, 3.4, 7.93], [-17.38, 1.68, 8.79], [-15.55, 5.39, 9.06], [-17.38, 6.74, 9.24], [-15.55, 0.04, 9.25], [-17.38, 4.1, 9.56], [-15.55, 2.35, 9.94], [-17.38, 0.07, 10.66], [-15.55, 6.81, 10.98], [-17.38, 2.37, 11.29], [-15.55, 4.19, 11.31], [-17.38, 5.51, 11.47], [-15.55, 0.68, 11.82], [-17.38, 7.48, 12.68], [-15.56, 2.65, 13.02], [-17.38, 3.97, 13.19], [-15.56, 5.79, 13.19], [-17.38, 1.37, 13.54], [-15.56, 8.11, 13.86], [-17.37, 5.81, 14.53], [-15.53, 4.01, 14.93], [-17.38, 8.12, 15.27], [-15.57, 1.44, 15.32], [-17.38, 2.72, 15.59], [-15.56, 6.42, 15.7], [-17.31, 4.74, 16.54], [-15.58, 8.32, 16.94], [-17.43, 1.15, 17.28], [-15.47, 3.1, 17.22], [-17.45, 6.99, 17.48], [-15.44, 5.36, 17.6], [-0.91, 6.29, 28.76], [-3.19, 4.17, 29.01], [-3.19, 4.17, 25.85], [-0.9, 6.29, 25.78], [-0.9, 6.27, 22.74], [-3.18, 4.17, 22.66], [-2.98, 4.03, 19.45], [-0.91, 6.51, 19.69], [-14.63, 6.29, 28.76], [-16.92, 4.17, 29.01], [-16.91, 4.17, 25.85], [-14.63, 6.29, 25.78], [-14.64, 6.29, 22.79], [-16.93, 4.16, 22.66], [-17.15, 4.04, 19.46], [-14.55, 6.38, 19.85], [-10.06, 6.29, 28.76], [-12.34, 4.17, 29.01], [-12.34, 4.17, 25.85], [-10.05, 6.29, 25.78], [-10.04, 6.33, 22.74], [-12.34, 4.17, 22.84], [-12.56, 4.12, 19.85], [-10.06, 6.17, 19.78], [-5.48, 6.29, 28.76], [-7.77, 4.17, 29.01], [-7.76, 4.17, 25.85], [-5.48, 6.29, 25.78], [-5.47, 6.29, 22.79], [-7.77, 4.16, 22.84], [-7.55, 4.13, 19.85], [-5.57, 6.39, 19.85], [-0.91, 2.06, 28.76], [-3.19, 8.41, 29.01], [-3.19, 8.41, 25.85], [-0.9, 2.06, 25.78], [-0.91, 2.06, 22.64], [-3.18, 8.42, 22.82], [-3.32, 8.39, 19.79], [-0.91, 1.77, 19.32], [-14.63, 2.06, 28.76], [-16.92, 8.41, 29.01], [-16.91, 8.41, 25.85], [-14.63, 2.06, 25.78], [-14.64, 2.06, 22.65], [-16.94, 8.42, 22.82], [-16.79, 8.38, 19.79], [-14.68, 2.06, 19.47], [-10.06, 2.06, 28.76], [-12.34, 8.41, 29.01], [-12.34, 8.41, 25.85], [-10.05, 2.06, 25.78], [-10.06, 2.06, 22.63], [-12.35, 8.44, 22.73], [-12.18, 0.02, 19.61], [-10.06, 2.39, 19.3], [-5.48, 2.06, 28.76], [-7.77, 8.41, 29.01], [-7.76, 8.41, 25.85], [-5.48, 2.06, 25.78], [-5.46, 2.06, 22.66], [-7.76, 8.44, 22.73], [-7.95, 0.02, 19.6], [-5.45, 2.05, 19.47]], "relaxed_positions_A": [[-13.72, 2.81, 6.83], [-11.89, 1.15, 7.12], [-13.72, 5.1, 7.44], [-11.89, 6.93, 7.43], [-13.72, 8.23, 7.45], [-11.89, 3.4, 7.93], [-13.72, 1.68, 8.79], [-11.89, 5.39, 9.06], [-13.72, 6.74, 9.24], [-11.89, 0.04, 9.25], [-13.72, 4.1, 9.56], [-11.89, 2.35, 9.94], [-13.72, 0.07, 10.66], [-11.89, 6.81, 10.98], [-13.72, 2.37, 11.29], [-11.89, 4.19, 11.31], [-13.72, 5.51, 11.47], [-11.89, 0.68, 11.82], [-13.73, 7.48, 12.69], [-11.9, 2.65, 13.01], [-13.73, 3.98, 13.16], [-11.91, 5.8, 13.15], [-13.74, 1.38, 13.56], [-11.91, 8.14, 13.85], [-13.74, 5.83, 14.52], [-11.92, 4.03, 14.91], [-13.74, 8.14, 15.29], [-11.91, 1.49, 15.26], [-13.71, 2.72, 15.65], [-11.9, 6.47, 15.6], [-13.64, 4.79, 16.49], [-11.91, 8.37, 16.86], [-13.75, 1.15, 17.27], [-11.72, 3.18, 17.24], [-13.66, 6.99, 17.52], [-11.77, 5.47, 17.55], [-10.06, 2.81, 6.83], [-8.23, 1.15, 7.12], [-10.06, 5.1, 7.44], [-8.23, 6.93, 7.43], [-10.06, 8.23, 7.45], [-8.23, 3.4, 7.93], [-10.06, 1.68, 8.79], [-8.23, 5.39, 9.06], [-10.06, 6.74, 9.24], [-8.23, 0.04, 9.25], [-10.06, 4.1, 9.56], [-8.23, 2.35, 9.94], [-10.06, 0.07, 10.66], [-8.23, 6.81, 10.98], [-10.06, 2.37, 11.29], [-8.23, 4.19, 11.31], [-10.06, 5.51, 11.47], [-8.23, 0.68, 11.82], [-10.06, 7.49, 12.67], [-8.22, 2.65, 13.01], [-10.06, 3.98, 13.19], [-8.21, 5.8, 13.15], [-10.06, 1.39, 13.53], [-8.22, 8.14, 13.85], [-10.06, 5.92, 14.42], [-8.2, 4.03, 14.91], [-10.06, 8.16, 15.22], [-8.22, 1.49, 15.26], [-10.06, 2.72, 15.52], [-8.23, 6.47, 15.6], [-10.06, 4.82, 16.3], [-8.22, 8.37, 16.86], [-10.06, 1.14, 17.17], [-8.41, 3.18, 17.24], [-10.06, 7.05, 17.42], [-8.36, 5.47, 17.55], [-6.4, 2.81, 6.83], [-4.57, 1.15, 7.12], [-6.4, 5.1, 7.44], [-4.57, 6.93, 7.43], [-6.4, 8.23, 7.45], [-4.57, 3.4, 7.93], [-6.4, 1.68, 8.79], [-4.57, 5.39, 9.06], [-6.4, 6.74, 9.24], [-4.57, 0.04, 9.25], [-6.4, 4.1, 9.56], [-4.57, 2.35, 9.94], [-6.4, 0.07, 10.66], [-4.57, 6.81, 10.98], [-6.4, 2.37, 11.29], [-4.57, 4.19, 11.31], [-6.4, 5.51, 11.47], [-4.57, 0.68, 11.82], [-6.39, 7.48, 12.69], [-4.57, 2.66, 13.02], [-6.39, 3.98, 13.16], [-4.57, 5.8, 13.18], [-6.38, 1.38, 13.56], [-4.56, 8.14, 13.87], [-6.39, 5.83, 14.52], [-4.59, 4.03, 14.94], [-6.39, 8.14, 15.29], [-4.55, 1.46, 15.33], [-6.41, 2.72, 15.65], [-4.58, 6.45, 15.7], [-6.48, 4.79, 16.49], [-4.54, 8.34, 16.98], [-6.37, 1.15, 17.28], [-4.67, 3.14, 17.26], [-6.46, 6.99, 17.52], [-4.68, 5.38, 17.62], [-2.74, 2.81, 6.83], [-0.91, 1.15, 7.12], [-2.74, 5.1, 7.44], [-0.91, 6.93, 7.43], [-2.74, 8.23, 7.45], [-0.92, 3.4, 7.93], [-2.74, 1.68, 8.79], [-0.91, 5.39, 9.06], [-2.74, 6.74, 9.24], [-0.91, 0.04, 9.25], [-2.74, 4.1, 9.56], [-0.91, 2.35, 9.94], [-2.74, 0.07, 10.66], [-0.91, 6.81, 10.98], [-2.74, 2.37, 11.29], [-0.91, 4.19, 11.31], [-2.74, 5.51, 11.47], [-0.91, 0.68, 11.82], [-2.74, 7.48, 12.69], [-0.91, 2.65, 13.03], [-2.74, 3.98, 13.19], [-0.91, 5.8, 13.18], [-2.75, 1.37, 13.56], [-0.91, 8.13, 13.87], [-2.76, 5.82, 14.54], [-0.91, 4.06, 14.93], [-2.74, 8.13, 15.3], [-0.91, 1.47, 15.26], [-2.75, 2.73, 15.64], [-0.91, 6.44, 15.64], [-2.81, 4.76, 16.53], [-0.91, 8.34, 16.92], [-2.67, 1.18, 17.3], [-0.91, 3.11, 17.17], [-2.67, 6.99, 17.5], [-0.91, 5.26, 17.52], [-17.38, 2.81, 6.83], [-15.55, 1.15, 7.12], [-17.38, 5.1, 7.44], [-15.55, 6.93, 7.43], [-17.38, 8.23, 7.45], [-15.55, 3.4, 7.93], [-17.38, 1.68, 8.79], [-15.55, 5.39, 9.06], [-17.38, 6.74, 9.24], [-15.55, 0.04, 9.25], [-17.38, 4.1, 9.56], [-15.55, 2.35, 9.94], [-17.38, 0.07, 10.66], [-15.55, 6.81, 10.98], [-17.38, 2.37, 11.29], [-15.55, 4.19, 11.31], [-17.38, 5.51, 11.47], [-15.55, 0.68, 11.82], [-17.38, 7.48, 12.69], [-15.56, 2.66, 13.02], [-17.38, 3.98, 13.19], [-15.56, 5.8, 13.18], [-17.37, 1.37, 13.56], [-15.56, 8.14, 13.87], [-17.37, 5.82, 14.54], [-15.54, 4.03, 14.94], [-17.38, 8.13, 15.3], [-15.57, 1.46, 15.33], [-17.37, 2.73, 15.64], [-15.55, 6.45, 15.7], [-17.31, 4.76, 16.53], [-15.59, 8.34, 16.98], [-17.45, 1.18, 17.3], [-15.46, 3.14, 17.26], [-17.46, 6.99, 17.5], [-15.45, 5.38, 17.62], [-0.92, 6.31, 28.89], [-3.2, 4.19, 29.13], [-3.2, 4.19, 25.97], [-0.91, 6.31, 25.9], [-0.91, 6.28, 22.85], [-3.18, 4.17, 22.76], [-3.0, 4.1, 19.52], [-0.91, 6.53, 19.75], [-14.64, 6.31, 28.89], [-16.92, 4.19, 29.13], [-16.92, 4.19, 25.97], [-14.63, 6.31, 25.9], [-14.65, 6.3, 22.88], [-16.93, 4.17, 22.76], [-17.12, 4.1, 19.52], [-14.55, 6.4, 19.89], [-10.06, 6.31, 28.89], [-12.35, 4.19, 29.13], [-12.34, 4.19, 25.97], [-10.06, 6.31, 25.9], [-10.06, 6.33, 22.85], [-12.34, 4.18, 22.91], [-12.56, 4.17, 19.9], [-10.06, 6.23, 19.83], [-5.49, 6.31, 28.89], [-7.78, 4.19, 29.13], [-7.77, 4.19, 25.97], [-5.49, 6.31, 25.9], [-5.47, 6.3, 22.88], [-7.78, 4.18, 22.91], [-7.55, 4.17, 19.89], [-5.57, 6.41, 19.89], [-0.92, 2.08, 28.89], [-3.2, 8.43, 29.13], [-3.2, 8.43, 25.97], [-0.91, 2.08, 25.9], [-0.91, 2.07, 22.78], [-3.17, 8.43, 22.89], [-3.34, 8.41, 19.84], [-0.91, 1.81, 19.31], [-14.64, 2.08, 28.89], [-16.92, 8.43, 29.13], [-16.92, 8.43, 25.97], [-14.63, 2.08, 25.9], [-14.65, 2.07, 22.75], [-16.94, 8.43, 22.89], [-16.78, 8.41, 19.84], [-14.67, 2.08, 19.52], [-10.06, 2.08, 28.89], [-12.35, 8.43, 29.13], [-12.34, 8.43, 25.97], [-10.06, 2.08, 25.9], [-10.06, 2.07, 22.78], [-12.35, 8.45, 22.82], [-12.19, 0.03, 19.69], [-10.06, 2.42, 19.31], [-5.49, 2.08, 28.89], [-7.78, 8.43, 29.13], [-7.77, 8.43, 25.97], [-5.49, 2.08, 25.9], [-5.47, 2.07, 22.75], [-7.76, 8.45, 22.82], [-7.93, 0.03, 19.69], [-5.45, 2.07, 19.52]], "largest_force_eV_per_A": 0.028}, "notes_on_the_results": {"warnings": ["GdSb has few states at its Fermi level, which its faces, strain or doping can therefore move, and it's calculated without spin–orbit coupling. On this k-mesh its slab shows a gap of 0.18 eV, within which that level is unsure, and the standard errors allow half of it.", "Co₂Si relaxed to a volume 6% under that of the measured structure from which it started."]}, "run_times": ["structure search with the learned potential PET-MAD and D3 (244 atoms): 614 s on 16 vCPUs (AMD EPYC).", "r²SCAN+rVV10 relaxation of a slab in our DFT code, 6 runs (64 to 244 atoms): 234 to 19,343 s each on 16 vCPUs (AMD EPYC, Intel Xeon).", "r²SCAN+rVV10 single point of a slab in our DFT code, 3 runs (244 atoms): 3,441 to 4,843 s each on 60 vCPUs (Intel Xeon).", "r²SCAN+rVV10 relaxation of a slab in our DFT code, 3 runs (180 atoms): 416 to 590 s each on 16 vCPUs (AMD EPYC).", "r²SCAN+rVV10 single point of a slab in our DFT code, 3 runs (180 atoms): 388 to 440 s each on 16 vCPUs (AMD EPYC).", "r²SCAN+rVV10 single point of a slab in our DFT code (64 atoms): 261 s on 16 vCPUs (AMD EPYC)."]}